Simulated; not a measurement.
{"formula": "Y2Rh4ZnGa3", "space_group": "P-4m2", "property": "relaxed structure and formation energy", "method": {"name": "r²SCAN", "program": "dft", "known_error": "On alloys and other crystals with few anions or none in our tests, it missed measured formation enthalpies by 0.05 eV per atom and volumes by 1.5% on average. Its competing phases and elements may have used any of our builds. Put on one zero, their energies agreed within 0.13 meV per atom in nine of ten, but about one magnetic run in fifty ended in another state."}, "notes": ["A learned potential took the relaxation's first steps, and DFT finished it. No distortion of lower symmetry was looked for, except any that an order of spins or orbitals brings, so the crystal may be unstable against one.", "The hull is built from a list of measured and predicted phases of these elements, in the same method. Most of those were relaxed by a learned potential and then loosely by DFT, which in a few left the potential's cell as it was.", "In our tests the cohesive energies of 22 transition metals missed by 0.4 eV per atom on average, and a compound carries its elements' errors in proportion.", "The states at the Fermi level are averaged over about 0.1 eV.", "A label such as Rh1 counts that element's sites, in the structure's order.", "The formation energy is relative to hcp Y (ferromagnetic in r²SCAN, unlike the real metal; the moments lower that metal by about 40 meV per Y atom), fcc Rh, hcp Zn and α-Ga.", "Our list of phases has no other structure of this formula, so none was compared."], "structure": {"cell": {"a": 4.214, "c": 9.942}, "sites": [["Y", "2g", 0, 0.5, 0.2387], ["Rh", "1a", 0, 0, 0], ["Rh", "1b", 0.5, 0.5, 0], ["Rh", "2g", 0, 0.5, 0.6304], ["Zn", "1c", 0.5, 0.5, 0.5], ["Ga", "1d", 0, 0, 0.5], ["Ga", "2g", 0, 0.5, 0.8736]], "relaxed_in": "r²SCAN", "before_relaxation": {"source": "a calculated one from the Alexandria database", "space_group": "P-4m2", "cell": {"a": 4.198, "c": 10.257}, "sites": [["Y", "2g", 0, 0.5, 0.2414], ["Rh", "1a", 0, 0, 0], ["Rh", "1b", 0.5, 0.5, 0], ["Rh", "2g", 0, 0.5, 0.6352], ["Zn", "1c", 0.5, 0.5, 0.5], ["Ga", "1d", 0, 0, 0.5], ["Ga", "2g", 0, 0.5, 0.8727]]}}, "values": {"formation_energy_eV_per_atom": -0.822, "energy_above_hull_meV_per_atom": 20, "cohesive_energy_eV_per_atom": 4.82, "band_gap_eV": 0.0, "states_at_fermi_level_per_eV_per_atom": 0.44, "unenhanced_sommerfeld_coefficient_mJ_per_K2_per_mol_of_atoms": 1.04, "density_g_per_cm3": 8.13, "volume_Å3_per_atom": 17.66, "magnetic_order": "none", "dimensions_of_bonding": 3, "is_polar": false, "nearest_neighbours_Å": {"Rh–Ga": 2.42, "Rh–Zn": 2.47, "Y–Rh": 3.17}, "neighbours": {"Y": "8 Rh (4 at 3.17 and 4 at 3.25 Å), 6 Ga (4 at 3.18 and 2 at 3.34 Å) and 2 Zn at 3.34 Å", "Rh1 and Rh2": "4 Ga at 2.45 Å, 4 Rh at 2.98 Å and 4 Y at 3.17 Å [distorted cuboctahedron]", "Rh3": "3 Ga (1 at 2.42 and 2 at 2.47 Å), 2 Zn at 2.47 Å and 4 Y at 3.25 Å", "Zn": "4 Rh at 2.47 Å, 4 Ga at 2.98 Å and 4 Y at 3.34 Å", "Ga1": "4 Rh at 2.47 Å, 4 Zn at 2.98 Å and 4 Y at 3.34 Å", "Ga2": "5 Rh (1 at 2.42 and 4 at 2.45 Å) and 4 Y at 3.18 Å"}, "shortest_distances_of_other_pairs_Å": {"Ga–Ga": 3.9}, "lowest_mixture_of_other_formulas": [{"formula": "Y2Rh4Ga3", "space_group": "Cmce", "share_of_atoms": 0.728, "formation_energy_eV_per_atom": -0.909, "structure_is_from": "OQMD"}, {"formula": "YRhZn4", "space_group": "F-43m", "share_of_atoms": 0.128, "formation_energy_eV_per_atom": -0.519, "structure_is_from": "Alexandria"}, {"formula": "Y2Rh3Ga5", "space_group": "Ibam", "share_of_atoms": 0.085, "formation_energy_eV_per_atom": -0.876, "structure_is_from": "OQMD"}, {"formula": "Rh2ZnGa", "space_group": "Fm-3m", "share_of_atoms": 0.06, "formation_energy_eV_per_atom": -0.676, "structure_is_from": "the Materials Project"}], "energy_above_that_mixture_meV_per_atom": 20}, "notes_on_the_results": {"notes": ["No lower state came from starting with parallel or opposed spins."]}, "run_times": {"relaxation_and_ground_state": ["The learned potential PET-MAD, first guess at the structure, which DFT may not use (10 atoms): 11 s on 4 vCPUs (AMD EPYC).", "r²SCAN single point, 8 runs (10 atoms): from 10 s (196 k-points, light settings) to 28 s (196 k-points, spin-polarised, light settings) on 4 vCPUs (AMD EPYC), summing to 2.5 min.", "r²SCAN single point, 4 runs (20 atoms, spin-polarised, light settings): from 18 s (98 k-points) to 27 s (108 k-points) on 16 vCPUs (AMD EPYC), summing to 86 s.", "r²SCAN relaxation (10 atoms, 256 k-points, 5 steps): 12 s on 16 vCPUs (AMD EPYC).", "r²SCAN single point with band energies (10 atoms, 256 k-points, bands at 126 k-points): 12 s on 16 vCPUs (AMD EPYC).", "Together these used 40 vCPU-minutes."]}}